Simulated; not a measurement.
{"formula": "LiAuCm4O8", "space_group": "Cmmm", "property": "band gap", "method": {"name": "HSE06, without phonons or spin–orbit coupling, but for the values that name the coupling", "program": "dft", "known_error": "We have no test on such magnets, and in our tests on four magnetic dioxides of actinides HSE06 missed the measured gap by 0.3 eV on average."}, "notes": ["That is with the moments along c, and is only an estimate, since a magnet's band edges may be other states in the two methods.", "Coordinates of k are in the reciprocal axes of the conventional cell.", "The remaining notes are on the crystal's structure and ground state.", "Nearly all the compounds of Cm from which the hull is built are copies of like elements' compounds, so a missing competing phase is likelier than usual.", "r²SCAN can choose the wrong magnetic order, or give one to a crystal that really has none."], "values": {"band_gap_eV": 2.67, "gap_type": "indirect", "valence_top_at": "zone-boundary point k = (0, 1, 0)", "conduction_bottom_at": "zone-boundary point k = (0.5, 0.5, 0.5)", "least_direct_gap_eV": 3.18, "least_direct_gap_at": "zone-boundary point k = (0.5, 0.5, 0.5)", "band_gap_with_spin_orbit_eV": 2.46}, "structure": {"cell": {"a": 5.638, "b": 12.073, "c": 5.638}, "sites": [["Li", "2a", 0, 0, 0], ["Au", "2c", 0.5, 0, 0.5], ["Cm", "4i", 0, 0.3502, 0], ["Cm", "4j", 0, 0.1503, 0.5], ["O", "8m", 0.25, 0.25, 0.2494], ["O", "8o", 0.2493, 0, 0.2495]], "relaxed_in": "r²SCAN", "starting_structure": "a guess, made by putting other elements into another crystal's structure, with its cell estimated from like compounds, by learned potentials and a fit to DFT's volumes"}, "ground_state": {"method": "r²SCAN", "program": "dft", "energy_above_hull_meV_per_atom": 10, "band_gap_eV": 1.19, "band_gap_with_spin_orbit_eV": 0.98, "magnetic_order": "antiferromagnetic"}, "notes_on_the_results": {"notes": ["The gap with spin–orbit coupling is HSE06's, less the 0.21 eV that the coupling takes from the gap in r²SCAN on this structure."]}, "run_times": {"this_property": ["HSE06 single point with band energies (14 atoms, 36 k-points, bands at 4 k-points, spin-polarised): 3.1 min on 16 vCPUs (Intel Xeon)."]}}